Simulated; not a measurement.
{"series": "Core levels of the products of the adsorption of SiI4 on monoclinic HfO₂(-111)", "what_changes": "how the surface is ended", "about": "These values are gathered from the members' own records, and the series may have further members that aren't given here. A pair of members is compared in the methods that have both. The methods disagree on it if two put it in opposite orders, each by more than any stated margin, and it's otherwise too close to tell if one is within that margin. Signs are counted likewise. A percentage is null where the mean size is within the margin. Agreement between methods doesn't show that they're right.", "quantities": [{"quantity": "Si 2p3/2 binding energy from the clean face's vacuum level, in eV", "methods_and_checks": ["Plane-wave PAW DFT in VASP 6.6.1, as the difference of total energies with and without a core hole, corrected on a surface for the hole's periodic images. Each functional takes the same structure, which r²SCAN+rVV10 in our DFT code relaxed, mostly from a learned potential's proposal. Each element's binding energies are tied to one measured line, so the functionals' agreement on their size shows little, and it's their changes between members that test them. The runs have a frozen core, and on our test molecules r²SCAN's 2p shifts of Al, Si, P and S were on average 6 to 7% larger than all-electron PySCF's, by up to 0.6 eV, and some metals' were off by as large a share or more. A small shift whose initial- and final-state parts nearly cancel can be off by a larger one. A member with unlike atoms of an element gives the sort that its note names. Unless the quantity names an element, that atom can be of another element from one member to the next, as the one that binds comes first. Outside metals each face has its own zero, its vacuum level, so a change of binding energy between faces includes that of their potentials, and spectra wouldn't show it as it stands. Members can differ in their site and coverage, and their own records have the known errors."], "members": [{"member": "bare monoclinic HfO₂(-111)", "note": "2p3/2 of Si in I3Si, bonded to 3 I, and to O of the surface; its sort is unchecked against measurements", "r²SCAN": 108.1, "HSE06": 108.23, "PBEsol": 107.97}, {"member": "hydroxylated monoclinic HfO₂(-111), with 2.3 terminal OH and 2.3 bridging OH per nm²", "note": "2p3/2 of Si in I3Si, bonded to 3 I, and to O of the surface; its sort is unchecked against measurements", "r²SCAN": 107.8, "HSE06": 107.94, "PBEsol": 107.64}], "agreement": {"margin": 0.1, "all methods": {"on_each_member's_sign": {"agree": 2, "disagree": 0}, "on_each_pair's_order": {"agree": 1, "disagree": 0}}, "HSE06 against r²SCAN": {"on_each_member's_sign": {"agree": 2, "disagree": 0}, "on_each_pair's_order": {"agree": 1, "disagree": 0}, "mean_difference": 0.135, "mean_absolute_difference_as_percent_of_the_mean_size": 0.1, "mean_absolute_difference_in_changes_between_members_as_percent_of_their_mean_size": 3.3}, "PBEsol against r²SCAN": {"on_each_member's_sign": {"agree": 2, "disagree": 0}, "on_each_pair's_order": {"agree": 1, "disagree": 0}, "mean_difference": -0.145, "mean_absolute_difference_as_percent_of_the_mean_size": 0.1, "mean_absolute_difference_in_changes_between_members_as_percent_of_their_mean_size": 10.0}}}, {"quantity": "shift from free SiI4's Si bonded to 4 I, in eV", "methods_and_checks": ["Plane-wave PAW DFT in VASP 6.6.1, as the difference of total energies with and without a core hole, corrected on a surface for the hole's periodic images. Each functional takes the same structure, which r²SCAN+rVV10 in our DFT code relaxed, mostly from a learned potential's proposal. Each element's binding energies are tied to one measured line, so the functionals' agreement on their size shows little, and it's their changes between members that test them. The runs have a frozen core, and on our test molecules r²SCAN's 2p shifts of Al, Si, P and S were on average 6 to 7% larger than all-electron PySCF's, by up to 0.6 eV, and some metals' were off by as large a share or more. A small shift whose initial- and final-state parts nearly cancel can be off by a larger one. A member with unlike atoms of an element gives the sort that its note names. Unless the quantity names an element, that atom can be of another element from one member to the next, as the one that binds comes first. Outside metals each face has its own zero, its vacuum level, so a change of binding energy between faces includes that of their potentials, and spectra wouldn't show it as it stands. Members can differ in their site and coverage, and their own records have the known errors."], "members": [{"member": "bare monoclinic HfO₂(-111)", "note": "2p3/2 of Si in I3Si, bonded to 3 I, and to O of the surface; counted from free SiI4's Si bonded to 4 I; its sort is unchecked against measurements", "r²SCAN": -0.69, "HSE06": -0.67, "PBEsol": -0.74}, {"member": "hydroxylated monoclinic HfO₂(-111), with 2.3 terminal OH and 2.3 bridging OH per nm²", "note": "2p3/2 of Si in I3Si, bonded to 3 I, and to O of the surface; counted from free SiI4's Si bonded to 4 I; its sort is unchecked against measurements", "r²SCAN": -0.99, "HSE06": -0.97, "PBEsol": -1.07}], "agreement": {"margin": 0.1, "all methods": {"on_each_member's_sign": {"agree": 2, "disagree": 0}, "on_each_pair's_order": {"agree": 1, "disagree": 0}}, "HSE06 against r²SCAN": {"on_each_member's_sign": {"agree": 2, "disagree": 0}, "on_each_pair's_order": {"agree": 1, "disagree": 0}, "mean_difference": 0.02, "mean_absolute_difference_as_percent_of_the_mean_size": 2.4, "mean_absolute_difference_in_changes_between_members_as_percent_of_their_mean_size": 0.0}, "PBEsol against r²SCAN": {"on_each_member's_sign": {"agree": 2, "disagree": 0}, "on_each_pair's_order": {"agree": 1, "disagree": 0}, "mean_difference": -0.065, "mean_absolute_difference_as_percent_of_the_mean_size": 7.7, "mean_absolute_difference_in_changes_between_members_as_percent_of_their_mean_size": 10.0}}}, {"quantity": "I 3d5/2 binding energy from the clean face's vacuum level, in eV", "methods_and_checks": ["Plane-wave PAW DFT in VASP 6.6.1, as the difference of total energies with and without a core hole, corrected on a surface for the hole's periodic images. Each functional takes the same structure, which r²SCAN+rVV10 in our DFT code relaxed, mostly from a learned potential's proposal. Each element's binding energies are tied to one measured line, so the functionals' agreement on their size shows little, and it's their changes between members that test them. The runs have a frozen core, and on our test molecules r²SCAN's 2p shifts of Al, Si, P and S were on average 6 to 7% larger than all-electron PySCF's, by up to 0.6 eV, and some metals' were off by as large a share or more. A small shift whose initial- and final-state parts nearly cancel can be off by a larger one. A member with unlike atoms of an element gives the sort that its note names. Unless the quantity names an element, that atom can be of another element from one member to the next, as the one that binds comes first. Outside metals each face has its own zero, its vacuum level, so a change of binding energy between faces includes that of their potentials, and spectra wouldn't show it as it stands. Members can differ in their site and coverage, and their own records have the known errors."], "members": [{"member": "bare monoclinic HfO₂(-111)", "note": "3d5/2 of I, bonded to 2 Hf of the surface; its sort is unchecked against measurements", "r²SCAN": 623.95, "HSE06": 623.97, "PBEsol": 624.04}, {"member": "hydroxylated monoclinic HfO₂(-111), with 2.3 terminal OH and 2.3 bridging OH per nm²", "note": "3d5/2 of I, bonded to Hf of the surface; its sort is unchecked against measurements", "r²SCAN": 623.61, "HSE06": 623.62, "PBEsol": 623.71}], "agreement": {"margin": 0.1, "all methods": {"on_each_member's_sign": {"agree": 2, "disagree": 0}, "on_each_pair's_order": {"agree": 1, "disagree": 0}}, "HSE06 against r²SCAN": {"on_each_member's_sign": {"agree": 2, "disagree": 0}, "on_each_pair's_order": {"agree": 1, "disagree": 0}, "mean_difference": 0.015, "mean_absolute_difference_as_percent_of_the_mean_size": 0.0, "mean_absolute_difference_in_changes_between_members_as_percent_of_their_mean_size": 2.9}, "PBEsol against r²SCAN": {"on_each_member's_sign": {"agree": 2, "disagree": 0}, "on_each_pair's_order": {"agree": 1, "disagree": 0}, "mean_difference": 0.095, "mean_absolute_difference_as_percent_of_the_mean_size": 0.0, "mean_absolute_difference_in_changes_between_members_as_percent_of_their_mean_size": 2.9}}}, {"quantity": "shift from free SiI4's I bonded to Si, in eV", "methods_and_checks": ["Plane-wave PAW DFT in VASP 6.6.1, as the difference of total energies with and without a core hole, corrected on a surface for the hole's periodic images. Each functional takes the same structure, which r²SCAN+rVV10 in our DFT code relaxed, mostly from a learned potential's proposal. Each element's binding energies are tied to one measured line, so the functionals' agreement on their size shows little, and it's their changes between members that test them. The runs have a frozen core, and on our test molecules r²SCAN's 2p shifts of Al, Si, P and S were on average 6 to 7% larger than all-electron PySCF's, by up to 0.6 eV, and some metals' were off by as large a share or more. A small shift whose initial- and final-state parts nearly cancel can be off by a larger one. A member with unlike atoms of an element gives the sort that its note names. Unless the quantity names an element, that atom can be of another element from one member to the next, as the one that binds comes first. Outside metals each face has its own zero, its vacuum level, so a change of binding energy between faces includes that of their potentials, and spectra wouldn't show it as it stands. Members can differ in their site and coverage, and their own records have the known errors."], "members": [{"member": "bare monoclinic HfO₂(-111)", "note": "3d5/2 of I, bonded to 2 Hf of the surface; counted from free SiI4's I bonded to Si; its sort is unchecked against measurements", "r²SCAN": -2.56, "HSE06": -2.57, "PBEsol": -2.47}, {"member": "hydroxylated monoclinic HfO₂(-111), with 2.3 terminal OH and 2.3 bridging OH per nm²", "note": "3d5/2 of I, bonded to Hf of the surface; counted from free SiI4's I bonded to Si; its sort is unchecked against measurements", "r²SCAN": -2.91, "HSE06": -2.91, "PBEsol": -2.8}], "agreement": {"margin": 0.1, "all methods": {"on_each_member's_sign": {"agree": 2, "disagree": 0}, "on_each_pair's_order": {"agree": 1, "disagree": 0}}, "HSE06 against r²SCAN": {"on_each_member's_sign": {"agree": 2, "disagree": 0}, "on_each_pair's_order": {"agree": 1, "disagree": 0}, "mean_difference": -0.005, "mean_absolute_difference_as_percent_of_the_mean_size": 0.2, "mean_absolute_difference_in_changes_between_members_as_percent_of_their_mean_size": 2.9}, "PBEsol against r²SCAN": {"on_each_member's_sign": {"agree": 2, "disagree": 0}, "on_each_pair's_order": {"agree": 1, "disagree": 0}, "mean_difference": 0.1, "mean_absolute_difference_as_percent_of_the_mean_size": 3.7, "mean_absolute_difference_in_changes_between_members_as_percent_of_their_mean_size": 5.7}}}, {"quantity": "shift from the substrate's own line, of a surface atom that the species has changed, in eV", "methods_and_checks": ["Plane-wave PAW DFT in VASP 6.6.1, as the difference of total energies with and without a core hole, corrected on a surface for the hole's periodic images. Each functional takes the same structure, which r²SCAN+rVV10 in our DFT code relaxed, mostly from a learned potential's proposal. Each element's binding energies are tied to one measured line, so the functionals' agreement on their size shows little, and it's their changes between members that test them. The runs have a frozen core, and on our test molecules r²SCAN's 2p shifts of Al, Si, P and S were on average 6 to 7% larger than all-electron PySCF's, by up to 0.6 eV, and some metals' were off by as large a share or more. A small shift whose initial- and final-state parts nearly cancel can be off by a larger one. A member with unlike atoms of an element gives the sort that its note names. Unless the quantity names an element, that atom can be of another element from one member to the next, as the one that binds comes first. Outside metals each face has its own zero, its vacuum level, so a change of binding energy between faces includes that of their potentials, and spectra wouldn't show it as it stands. Members can differ in their site and coverage, and their own records have the known errors."], "members": [{"member": "bare monoclinic HfO₂(-111)", "note": "4f7/2 of surface Hf bonded to 6 O, and to I of the species; its sort is unchecked against measurements", "r²SCAN": -0.07, "HSE06": -0.06, "PBEsol": -0.08}, {"member": "hydroxylated monoclinic HfO₂(-111), with 2.3 terminal OH and 2.3 bridging OH per nm²", "note": "4f7/2 of surface Hf bonded to 6 O, and to I of the species; its sort is unchecked against measurements", "r²SCAN": -0.02, "HSE06": -0.01, "PBEsol": -0.02}], "agreement": {"margin": 0.1, "all methods": {"on_each_member's_sign": {"agree": 0, "disagree": 0, "too_close_to_tell": 2}, "on_each_pair's_order": {"agree": 0, "disagree": 0, "too_close_to_tell": 1}}, "HSE06 against r²SCAN": {"on_each_member's_sign": {"agree": 0, "disagree": 0, "too_close_to_tell": 2}, "on_each_pair's_order": {"agree": 0, "disagree": 0, "too_close_to_tell": 1}, "mean_difference": 0.01, "mean_absolute_difference_as_percent_of_the_mean_size": null, "mean_absolute_difference_in_changes_between_members_as_percent_of_their_mean_size": null}, "PBEsol against r²SCAN": {"on_each_member's_sign": {"agree": 0, "disagree": 0, "too_close_to_tell": 2}, "on_each_pair's_order": {"agree": 0, "disagree": 0, "too_close_to_tell": 1}, "mean_difference": -0.005, "mean_absolute_difference_as_percent_of_the_mean_size": null, "mean_absolute_difference_in_changes_between_members_as_percent_of_their_mean_size": null}}}]}